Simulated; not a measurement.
{"formula": "MgInGaS4", "space_group": "I-4", "property": "band gap under pressure", "method": {"name": "r²SCAN, from cells of slightly less and more volume with the shape and atoms relaxed, at 0 K", "program": "dft", "known_error": "In our tests of r²SCAN on nine mostly stiff crystals without moments, the gap's dE/d ln V was on average 1.0 eV from the measured one and its dE/dP 7 meV per GPa, though a soft crystal's error per GPa can be many times that."}, "notes": ["The remaining notes are on the crystal's structure and ground state.", "The gap in r²SCAN is typically 20 to 30% too narrow, by our tests."], "structure": {"cell": {"a": 5.486, "c": 10.979}, "sites": [["Mg", "2a", 0, 0, 0], ["In", "2c", 0, 0.5, 0.25], ["Ga", "2b", 0, 0, 0.5], ["S", "8g", 0.2222, 0.251, 0.6242]], "relaxed_in": "r²SCAN", "starting_structure": "a calculated one, made by putting other elements into a structure from the Materials Project or the Crystallography Open Database and relaxing it with the learned potential PET-OMat"}, "values": {"gap_slope_with_pressure_meV_per_GPa": 44.1, "gap_slope_with_log_volume_eV": -1.7, "least_direct_gap_slope_with_log_volume_eV": -1.7, "hydrostatic_bulk_modulus_GPa": 38.5}, "ground_state": {"method": "r²SCAN", "program": "dft", "energy_above_hull_meV_per_atom": 28, "band_gap_eV": 2.79, "magnetic_order": "none"}, "notes_on_the_results": {"notes": ["With 2% less and more volume (steps of 0.02 in ln V), and the shape and atoms relaxed, the pressure changes by +0.80 and −0.74 GPa, which is a bulk modulus of 38.5 GPa. Each 1% of volume changes a by 0.34% and c by 0.32%.", "The r²SCAN gap changes by +31 meV when squeezed and by −37 meV when stretched, so dE/d ln V is −1.70 eV and dE/dP is 44.1 meV per GPa.", "The gap stays direct, so the least direct gap has nearly the same slope."]}, "run_times": {"this_property": ["r²SCAN relaxation in a fixed cell, 7 runs (7 atoms, 245 k-points): from 7 s (2 steps) to 11 s (4 steps) on 16 vCPUs (AMD EPYC), summing to 58 s.", "r²SCAN single point with band energies, 3 runs (7 atoms, bands at 24 k-points): from 8 s (75 k-points) to 9 s (4×4×4 k-mesh) on 4 vCPUs (AMD EPYC), summing to 25 s.", "Together these used 17 vCPU-minutes."]}}